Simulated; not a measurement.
{"material": "amorphous Sb₃₄P₁₄Te₅₂", "family": "infrared chalcogenide glasses", "design": {"base": "Te", "second": "P", "second_percent": 14, "third": "Sb", "third_percent": 34, "fourth": null, "fourth_percent": 0}, "nominal_atomic_percent": {"P": 14.0, "Sb": 34.0, "Te": 52.0}, "method": "One cell of this glass, which learned potentials quenched from the melt and DFT then relaxed. One cell's values scatter about the glass's. The melts were cooled under a load, which was chosen to bring six trial glasses near their measured densities. So fast a quench leaves more disorder than a real glass has, and the composition may really crystallise or unmix. VASP then calculated the cells in r²SCAN+rVV10 at one k-point, without spin. A cell counts as relaxed if no force is over 0.15 eV/Å. A learned potential proposes how the ions follow a strain or a field, and directions in which it slides are pinned. That can leave one cell's modulus a fifth too high. The moduli are Voigt's averages, an upper bound. Neighbours are counted within 0.4 Å of the sum of their covalent radii but not across four-membered rings, and their means are over the atoms. The mean bond length averages each kind of bond's median. The formation energy is from the elements' crystals and molecules, whose runs had their own cutoff and k-meshes, with no correction. The electrons' responses are plain r²SCAN's. The spectrum is of independent electrons on a finer mesh, with the empty bands raised by HSE06's shift. Tauc's line is fitted where α is 100,000 to 400,000 per cm. The index is at 1550 nm, from that spectrum alone. The index leaves out the defects' absorption, below the Tauc gap or under 0.25 eV in r²SCAN. A nearly gapless cell's index can be a fifth from the others'.", "check_against_measurements": {"summary": "Against measurements on chalcogenide films and glasses, this method's mean error, and its root-mean-square error in a change, were: density 3% low and 4% (32 cases, and 1 with no value); Young's modulus 14% low and 20% (32 cases); index 7% high and 11% (18 cases); dielectric constant κ 4% high and 24% (8 cases, and 2 with no value); Tauc gap 22% low and 29% (27 cases). Over amorphous materials of all sorts, they were 1% high and 2% for 50 bond lengths, and 1% high and 13% for 53 coordination numbers. Between like materials the Tauc gap did no better than predicting no change. There were too few cases to judge dielectric constant κ. No formation energy or thermal conductivity was compared.", "properties": {"density": {"bar": "met", "least_change_taken_as_resolved": "10%"}, "Young's modulus": {"bar": "missed, with an error in a change of 20%, against a bar of 13% and 44% for predicting no change", "least_change_taken_as_resolved": "22%"}, "refractive index": {"bar": "missed, with an error in a change of 11%, against a bar of 3.5% and 22% for predicting no change", "least_change_taken_as_resolved": "13%"}, "mean bond length": {"bar": "missed, with an error in a change of 2.7% among films, against a bar of 2% and 22% for predicting no change", "least_change_taken_as_resolved": "4%"}, "mean coordination number": {"bar": "missed, with an error in a change of 13% (15% among films), against a bar of 10% and 69% for predicting no change", "least_change_taken_as_resolved": "17%"}}, "failed": {"Tauc gap, between like materials": "an error in a change of 29%, against a bar of 9% and 24% for predicting no change"}}, "atoms_in_the_cell": {"P": 14, "Sb": 34, "Te": 52}, "density_g_per_cm3": 5.542, "youngs_modulus_gpa": 19.203, "mean_coordination": 2.68, "mean_bond_length_angstrom": 2.796, "formation_energy_ev_per_atom": 0.036, "refractive_index": 5.026, "tauc_gap_ev": 0.666, "bulk_modulus_gpa": 16.919, "shear_modulus_gpa": 7.325, "hse06_gap_between_levels_at_gamma_ev": 0.899, "failures": ["It gave no response to a field. Its Born charges missed their sum rule by over 0.1 e an atom, as a stalled run's can, and it is left out."], "structure_from_the_learned_potential": {"cubic_cell_side_angstrom": 14.78, "positions_angstrom": {"P": [[3.007, 0.524, 8.273], [11.38, 4.991, 3.452], [8.823, 7.474, 3.154], [4.533, 0.869, 6.683], [10.213, 7.725, 1.474], [12.978, 7.71, 3.504], [9.909, 8.708, 4.646], [1.363, 0.593, 6.721], [11.95, 6.503, 1.894], [9.4, 5.604, 4.267], [12.308, 6.251, 5.086], [2.925, 0.899, 5.161], [10.346, 6.904, 5.943], [11.745, 9.476, 3.743]], "Sb": [[8.048, 3.519, 2.71], [5.168, 1.326, 1.594], [14.057, 3.528, 2.346], [14.061, 10.162, 9.842], [9.958, 6.532, 10.434], [8.721, 11.166, 4.408], [3.298, 12.796, 4.323], [14.331, 7.073, 6.999], [5.385, 11.787, 11.125], [1.857, 0.968, 13.931], [5.326, 13.092, 6.45], [2.679, 3.441, 4.678], [13.459, 4.891, 13.156], [3.036, 5.946, 1.511], [6.059, 7.79, 10.602], [14.11, 12.253, 13.342], [13.073, 1.157, 11.147], [8.922, 2.341, 10.295], [1.186, 9.341, 2.912], [0.763, 2.221, 10.152], [1.079, 12.793, 6.566], [8.103, 2.301, 13.798], [3.791, 7.022, 6.03], [5.397, 3.84, 8.076], [1.028, 8.63, 13.624], [11.599, 3.644, 6.771], [12.875, 10.376, 5.916], [1.666, 6.354, 10.343], [8.86, 6.399, 14.455], [3.874, 12.324, 14.674], [9.008, 10.66, 11.835], [7.98, 1.473, 6.394], [11.817, 13.994, 4.743], [5.465, 9.527, 3.372]], "Te": [[7.995, 0.798, 1.499], [1.661, 8.55, 8.386], [1.464, 13.434, 0.838], [3.585, 7.065, 12.277], [6.324, 0.946, 10.113], [4.616, 9.866, 9.245], [6.608, 10.049, 5.994], [2.711, 4.47, 7.455], [4.845, 0.303, 13.734], [6.095, 3.058, 4.708], [14.235, 12.41, 4.155], [14.037, 7.392, 11.55], [6.189, 6.556, 7.802], [14.623, 3.377, 5.113], [10.629, 11.923, 6.635], [8.66, 8.845, 9.384], [9.94, 0.068, 8.637], [1.277, 3.955, 12.339], [10.708, 12.799, 2.471], [4.768, 3.184, 10.781], [3.267, 9.311, 0.954], [13.86, 12.736, 8.565], [10.112, 1.97, 4.623], [2.149, 3.093, 1.678], [9.057, 4.114, 8.005], [7.461, 14.007, 4.665], [13.715, 0.734, 2.753], [12.103, 8.48, 8.14], [1.46, 14.513, 11.424], [10.218, 3.91, 0.074], [13.655, 9.994, 0.209], [9.899, 0.049, 12.842], [1.483, 11.067, 11.886], [11.728, 3.638, 11.037], [7.802, 12.418, 9.799], [2.829, 10.029, 5.167], [5.918, 4.004, 0.628], [5.326, 12.831, 2.304], [6.452, 9.706, 12.947], [0.334, 6.319, 0.567], [1.56, 6.618, 3.906], [12.037, 11.689, 11.269], [13.681, 1.846, 13.94], [13.643, 4.901, 8.707], [7.754, 10.005, 1.728], [3.311, 12.845, 8.816], [10.675, 7.861, 12.887], [12.403, 1.111, 7.886], [11.871, 0.102, 0.632], [5.554, 6.678, 3.77], [7.748, 5.122, 11.511], [8.592, 12.694, 14.042]]}}, "structure_relaxed_by_dft": {"cubic_cell_side_angstrom": 14.976, "positions_angstrom": {"P": [[3.08, 0.337, 8.4], [11.505, 5.049, 3.478], [8.948, 7.549, 3.072], [4.544, 0.755, 6.763], [10.344, 7.682, 1.401], [13.065, 7.787, 3.611], [9.944, 8.794, 4.595], [1.365, 0.554, 6.921], [12.091, 6.567, 1.959], [9.486, 5.676, 4.219], [12.342, 6.325, 5.167], [2.866, 0.967, 5.337], [10.34, 6.987, 5.917], [11.836, 9.535, 3.794]], "Sb": [[8.217, 3.497, 2.821], [5.312, 1.385, 1.572], [14.233, 3.647, 2.507], [14.209, 10.447, 9.988], [10.159, 6.541, 10.573], [8.781, 11.288, 4.332], [3.327, 12.96, 4.205], [14.441, 7.343, 7.098], [5.279, 11.971, 11.078], [1.989, 1.047, 14.087], [5.341, 13.226, 6.384], [2.695, 3.513, 4.833], [13.766, 5.15, 13.296], [2.925, 6.103, 1.594], [6.172, 7.917, 10.885], [14.21, 12.516, 13.511], [13.304, 1.215, 11.521], [9.239, 2.307, 10.456], [1.051, 9.423, 3.019], [0.729, 2.301, 10.371], [0.995, 12.968, 6.512], [8.379, 2.16, 14.057], [4.027, 7.158, 6.225], [5.484, 3.879, 8.076], [0.923, 8.879, 13.89], [11.923, 3.775, 6.953], [12.935, 10.477, 5.969], [1.812, 6.598, 10.577], [9.059, 6.234, 14.553], [3.991, 12.6, 14.815], [9.004, 10.912, 12.103], [8.117, 1.482, 6.439], [11.822, 14.135, 4.779], [5.528, 9.477, 3.271]], "Te": [[8.123, 0.759, 1.589], [1.594, 8.751, 8.479], [1.553, 13.686, 0.767], [3.52, 7.413, 12.653], [6.574, 0.974, 10.311], [4.833, 9.865, 9.299], [6.637, 10.102, 5.852], [2.806, 4.749, 7.561], [5.021, 0.216, 13.923], [6.185, 2.99, 4.728], [14.288, 12.662, 4.166], [14.248, 7.477, 11.635], [6.352, 6.568, 7.963], [14.858, 3.32, 5.248], [10.657, 12.064, 6.624], [8.738, 8.83, 9.657], [10.18, 0.119, 8.629], [1.373, 4.109, 12.48], [10.774, 12.995, 2.453], [4.881, 3.158, 10.733], [3.036, 9.499, 0.994], [13.989, 12.886, 8.541], [10.225, 2.054, 4.658], [2.075, 3.282, 1.797], [9.321, 4.09, 8.151], [7.572, 14.14, 4.766], [13.947, 0.831, 2.882], [12.156, 8.681, 8.202], [1.72, 14.863, 11.535], [10.462, 3.816, 0.129], [13.723, 10.289, 0.22], [10.087, 14.903, 13.097], [1.365, 11.246, 12.024], [11.996, 3.694, 11.217], [7.863, 12.644, 10.058], [2.932, 10.247, 5.067], [5.999, 3.959, 0.598], [5.415, 12.794, 2.305], [6.441, 9.938, 13.05], [0.196, 6.554, 0.676], [1.583, 6.751, 4.065], [12.19, 11.952, 11.452], [14.029, 1.883, 14.217], [13.727, 5.12, 8.848], [7.954, 10.051, 1.72], [3.261, 12.808, 8.78], [10.971, 7.687, 13.106], [12.641, 1.185, 7.978], [12.242, 14.975, 0.74], [5.577, 6.601, 3.824], [8.024, 5.079, 11.697], [8.607, 12.844, 14.312]]}}, "run_times": ["melt and quench on a learned NEP in LAMMPS, and an anneal on PET-MAD-S 1.6, 6 runs (100 atoms): 796 to 1,068 s each on 4 vCPUs (AMD EPYC).", "r²SCAN+rVV10 relaxation in VASP, 6 runs (100 atoms): 800 to 2,171 s each on 16 vCPUs (AMD EPYC, Intel Xeon).", "r²SCAN response to a field in VASP, 4 runs (100 atoms): 1,385 to 7,873 s each on 16 vCPUs (AMD EPYC, Intel Xeon).", "r²SCAN+rVV10 elastic constants in VASP, 6 runs (100 atoms): 929 to 1,639 s each on 16 vCPUs (AMD EPYC, Intel Xeon).", "HSE06 levels in VASP, 4 runs (100 atoms): 223 to 250 s each on 16 vCPUs (AMD EPYC).", "r²SCAN optical spectrum in VASP, 4 runs (100 atoms): 510 to 893 s each on 16 vCPUs (AMD EPYC, Intel Xeon).", "r²SCAN+rVV10 force constants in VASP, 3 runs (100 atoms): 533 to 821 s each on 16 vCPUs (AMD EPYC, Intel Xeon)."]}